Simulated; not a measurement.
{"material": "amorphous La₀.₇Zr₀.₃O₁.₆₅ on monolayer WS₂", "family": "amorphous insulators on monolayer channels", "design": {"channel": "WS2", "host": "La", "guest": "Zr", "share": 0.3, "nitrogen": 0}, "what": "one periodic stack of amorphous La₀.₇Zr₀.₃O₁.₆₅ and monolayer WS₂, with two interfaces", "formula": "La28W12Zr12H8O70S24", "method": "A stack is periodic, with one perfect trigonal prismatic sheet of 12 formula units between the two faces of a film of the insulator. The film was melted and quenched alone by the learned potential PET-MAD, with every mass set to 25 u, and four hydrogens on each face, which extra anions balance (two H₂O in an oxide). Restraints kept it within 21 Å, the anions apart, and each hydrogen on an anion near its face. That potential, with D3's dispersion, laid the sheet on the film and set the stack's height. Then r²SCAN+rVV10 relaxed its atoms for up to about eight steps at Γ, and r²SCAN at one other k-point lined up the sheet and the film's middle by the potentials at their atoms. The insulator's edges are medians over 6 cells of the glass alone, which PET-MAD quenched and r²SCAN relaxed. They are from PBE0 with 1/ε∞ of exact exchange, in one snapshot of PET-MAD's zero-point and 300 K vibrations. The sheet is cut from the 2H crystal, as r²SCAN+rVV10 relaxes that. Its edges are the free sheet's in HSE06, each moved as spin–orbit coupling moves r²SCAN's. The code is our DFT code, but for the crystal, the spin–orbit shifts and the glass's ε∞, which are VASP's.", "check_against_measurements": {"summary": "This method failed its check, against 20 barriers for holes by photoemission on MoS₂ and WS₂ of one or more layers. A change of insulator was 1.31 eV off (root mean square), where 0.5 was allowed and predicting no change gives 1.28. The values were 1.0 eV off, and the worst, one each of TiO₂ and ZnO, 2.5 eV. Three changes of channel on silica were 0.95 eV off, against 0.57. Six conduction edges by internal photoemission were from 0.4 eV too low to 1.4 eV too high. These figures are from before hydrogen was tethered to the anions in the melt. The channel's gap, which the barrier for electrons subtracts, is unchecked, as are the density, the permittivity and the bonds.", "properties": {}}, "caveats": ["The barriers rest on the dipoles of the film's faces, which the potential and the assumed amount of hydrogen set, and the standard errors leave that out. The potential feels no long-range field, and nothing keeps a film unpolarised. So a stack's barriers are for the film's middle, between faces whose own can differ by 2 eV. An insulator that is grown on a sheet may meet it quite differently, and its screening of the sheet's gap isn't included.", "A stack has a gap if r²SCAN gives it over 0.3 eV at its one k-point. The others are averaged in, and the mean is unsound if they are the majority.", "By our own rule, a cell is partly crystallised if its cations' strongest Bragg peak is over half a perfect crystal's. Glassy ones have 0.15 to 0.4 of it, and some lie between.", "The hybrid's gaps of these glasses can miss those of real films by about 2 eV either way. Silica's is 9.9 eV against a measured 8.9 (Afanas'ev and Stesmans, 2000).", "The quick quench leaves defects in some films, such as molecules of water, or silicon with under four anions."], "caution": "Some of these results are doubtful; see the notes after them.", "this_stack": {"electron_barrier_ev": 3.164, "hole_barrier_ev": 0.214, "r2scan_gap_at_one_k_point_ev": 1.546}, "mean_of_all_stacks": {"electron_barrier_ev": 3.221, "hole_barrier_ev": 0.154, "percent_with_a_gap": 100.0}, "partly_crystallised": false, "strongest_bragg_peak_of_the_cations": 0.437, "closest_pair_across_without_hydrogen": {"atoms": "S–O", "angstrom": 2.72}, "hydrogens_on_no_anion": 0, "oxygens_with_two_or_more_hydrogens": 0, "quench_ps": 14.4, "structure_from_learned_potential": {"lattice_angstrom": [[10.97, 0.0, 0.0], [-5.485, 9.5, 0.0], [0.0, 0.0, 24.72]], "sites_fractional": [["W", 0.1623, 0.684, 0.0527], ["S", 0.8287, 0.3511, 0.9894], ["S", 0.8296, 0.3511, 0.1164], ["W", 0.3299, 0.0187, 0.0519], ["S", 0.9955, 0.6815, 0.9888], ["S", 0.9967, 0.6866, 0.1157], ["W", 0.1628, 0.1861, 0.0512], ["S", 0.8267, 0.8494, 0.9878], ["S", 0.832, 0.8531, 0.1143], ["W", 0.33, 0.5173, 0.0536], ["S", 0.9961, 0.1858, 0.9876], ["S", 0.9966, 0.1843, 0.1149], ["W", 0.4961, 0.8496, 0.0529], ["S", 0.1639, 0.5175, 0.9904], ["S", 0.1622, 0.5181, 0.1166], ["W", 0.4952, 0.3517, 0.0543], ["S", 0.1639, 0.0178, 0.9885], ["S", 0.1585, 0.0173, 0.1126], ["W", 0.6627, 0.6855, 0.0532], ["S", 0.3321, 0.3529, 0.9895], ["S", 0.327, 0.3489, 0.1168], ["W", 0.8317, 0.0183, 0.0517], ["S", 0.4959, 0.6836, 0.9898], ["S", 0.4969, 0.685, 0.1167], ["W", 0.6639, 0.1861, 0.0528], ["S", 0.3304, 0.851, 0.9893], ["S", 0.3295, 0.8517, 0.1145], ["W", 0.8305, 0.5176, 0.0533], ["S", 0.4966, 0.1883, 0.9908], ["S", 0.4975, 0.1848, 0.1156], ["W", 0.9946, 0.8492, 0.0506], ["S", 0.6618, 0.5176, 0.9915], ["S", 0.6648, 0.52, 0.117], ["W", 0.9954, 0.3509, 0.0526], ["S", 0.663, 0.0179, 0.991], ["S", 0.6647, 0.0175, 0.1157], ["O", 0.9377, 0.2309, 0.732], ["O", 0.4122, 0.3046, 0.3579], ["O", 0.0874, 0.0544, 0.3149], ["O", 0.9105, 0.3559, 0.8233], ["Zr", 0.0716, 0.3888, 0.4505], ["La", 0.1383, 0.5183, 0.6991], ["Zr", 0.9347, 0.5915, 0.4354], ["O", 0.5364, 0.8221, 0.5469], ["O", 0.4983, 0.7454, 0.8467], ["O", 0.3225, 0.9753, 0.3177], ["O", 0.1619, 0.2967, 0.4984], ["Zr", 0.4665, 0.9991, 0.738], ["La", 0.1089, 0.6244, 0.5589], ["O", 0.5349, 0.4135, 0.6849], ["O", 0.14, 0.1517, 0.7584], ["O", 0.9482, 0.4613, 0.4961], ["La", 0.0596, 0.2541, 0.8198], ["La", 0.6476, 0.3415, 0.3541], ["La", 0.6756, 0.6503, 0.8283], ["O", 0.304, 0.6738, 0.3185], ["O", 0.816, 0.0713, 0.5491], ["O", 0.756, 0.7819, 0.2302], ["O", 0.7089, 0.4596, 0.8725], ["O", 0.8596, 0.1478, 0.2594], ["O", 0.2759, 0.1849, 0.6498], ["Zr", 0.3126, 0.7046, 0.8129], ["O", 0.1413, 0.6393, 0.8738], ["O", 0.8985, 0.4292, 0.686], ["O", 0.434, 0.2124, 0.5196], ["La", 0.8119, 0.6184, 0.2636], ["O", 0.9171, 0.6896, 0.3657], ["O", 0.638, 0.5869, 0.3266], ["La", 0.7238, 0.7367, 0.4], ["O", 0.3685, 0.9703, 0.665], ["O", 0.9179, 0.9772, 0.6318], ["La", 0.2361, 0.3365, 0.5892], ["O", 0.2257, 0.3764, 0.2616], ["La", 0.649, 0.0627, 0.4817], ["O", 0.7167, 0.9096, 0.3322], ["O", 0.6492, 0.1453, 0.3843], ["La", 0.4983, 0.2189, 0.8474], ["O", 0.9178, 0.7328, 0.8371], ["O", 0.243, 0.587, 0.486], ["O", 0.8242, 0.4131, 0.2934], ["O", 0.3967, 0.1423, 0.7548], ["O", 0.6438, 0.1691, 0.6895], ["O", 0.5746, 0.0818, 0.574], ["La", 0.1298, 0.9236, 0.7975], ["O", 0.4559, 0.509, 0.5325], ["O", 0.7007, 0.7245, 0.7442], ["La", 0.5006, 0.2195, 0.6218], ["O", 0.5561, 0.0999, 0.897], ["Zr", 0.448, 0.6682, 0.4885], ["O", 0.4094, 0.7805, 0.7386], ["Zr", 0.3368, 0.285, 0.7223], ["O", 0.151, 0.0428, 0.5525], ["La", 0.7009, 0.5573, 0.5431], ["O", 0.2382, 0.131, 0.8629], ["O", 0.0557, 0.6733, 0.2591], ["O", 0.095, 0.6593, 0.7724], ["Zr", 0.9411, 0.56, 0.827], ["La", 0.0581, 0.4891, 0.3016], ["Zr", 0.4437, 0.8799, 0.6087], ["O", 0.7787, 0.7939, 0.5175], ["O", 0.2874, 0.4257, 0.6836], ["O", 0.2746, 0.871, 0.5643], ["La", 0.1162, 0.9263, 0.6332], ["La", 0.8745, 0.9797, 0.7247], ["La", 0.1227, 0.9124, 0.3749], ["O", 0.0022, 0.4833, 0.3913], ["O", 0.3429, 0.9124, 0.8095], ["La", 0.8007, 0.5823, 0.6831], ["La", 0.3663, 0.3228, 0.4512], ["La", 0.4882, 0.9182, 0.361], ["O", 0.5269, 0.8966, 0.2533], ["Zr", 0.7389, 0.8744, 0.5877], ["Zr", 0.7151, 0.9255, 0.2532], ["O", 0.7762, 0.4704, 0.7713], ["O", 0.2083, 0.0788, 0.4444], ["O", 0.6332, 0.1118, 0.7914], ["O", 0.9308, 0.9483, 0.4083], ["O", 0.5585, 0.3478, 0.2586], ["O", 0.723, 0.3984, 0.5982], ["O", 0.5793, 0.8423, 0.438], ["O", 0.3166, 0.0383, 0.212], ["La", 0.6543, 0.9864, 0.8659], ["O", 0.2315, 0.4997, 0.7896], ["La", 0.2889, 0.8249, 0.2432], ["O", 0.307, 0.6725, 0.6276], ["La", 0.9453, 0.1263, 0.3545], ["O", 0.8629, 0.023, 0.8225], ["O", 0.0675, 0.3957, 0.6056], ["La", 0.3023, 0.1829, 0.2766], ["O", 0.7249, 0.5182, 0.4467], ["La", 0.3974, 0.5207, 0.3311], ["La", 0.823, 0.2496, 0.6125], ["La", 0.9867, 0.0397, 0.4945], ["O", 0.4453, 0.4353, 0.7941], ["O", 0.6804, 0.6762, 0.6215], ["O", 0.0741, 0.7704, 0.4698], ["O", 0.9688, 0.6866, 0.6098], ["O", 0.4056, 0.9649, 0.4499], ["O", 0.0025, 0.8596, 0.719], ["Zr", 0.2914, 0.0071, 0.5023], ["La", 0.5067, 0.6453, 0.6868], ["O", 0.6167, 0.889, 0.6518], ["O", 0.4697, 0.5673, 0.4223], ["Zr", 0.7931, 0.2892, 0.7495], ["O", 0.1638, 0.3609, 0.3826], ["O", 0.9085, 0.1891, 0.4438], ["H", 0.8118, 0.2021, 0.2582], ["H", 0.2964, 0.0473, 0.1748], ["H", 0.2282, 0.3881, 0.2228], ["H", 0.5866, 0.3053, 0.2308], ["H", 0.7156, 0.4694, 0.9115], ["H", 0.1514, 0.6244, 0.9116], ["H", 0.2168, 0.1039, 0.9005], ["H", 0.3755, 0.4647, 0.8016]]}, "structure_after_r2scan": {"lattice_angstrom": [[10.97, 0.0, 0.0], [-5.485, 9.5, 0.0], [0.0, 0.0, 24.72]], "sites_fractional": [["W", 0.2096, 0.7457, 0.0536], ["S", 0.877, 0.4138, 0.9895], ["S", 0.876, 0.4114, 0.1171], ["W", 0.3766, 0.0786, 0.0529], ["S", 0.043, 0.7451, 0.9898], ["S", 0.0437, 0.7475, 0.1173], ["W", 0.2097, 0.2476, 0.0521], ["S", 0.8758, 0.9121, 0.989], ["S", 0.8778, 0.9144, 0.1168], ["W", 0.3787, 0.5798, 0.0535], ["S", 0.0429, 0.2469, 0.9887], ["S", 0.0435, 0.2458, 0.1165], ["W", 0.5436, 0.9114, 0.0524], ["S", 0.2113, 0.579, 0.9911], ["S", 0.2103, 0.5785, 0.1172], ["W", 0.5432, 0.4126, 0.0544], ["S", 0.2096, 0.0786, 0.9899], ["S", 0.2068, 0.0807, 0.1147], ["W", 0.7109, 0.7475, 0.054], ["S", 0.3793, 0.4141, 0.9895], ["S", 0.3753, 0.4118, 0.1171], ["W", 0.8777, 0.0795, 0.0528], ["S", 0.5447, 0.7452, 0.9894], ["S", 0.5445, 0.7467, 0.1171], ["W", 0.7098, 0.246, 0.0525], ["S", 0.3754, 0.9112, 0.9893], ["S", 0.3787, 0.9113, 0.1155], ["W", 0.8774, 0.5794, 0.0539], ["S", 0.5422, 0.2465, 0.9901], ["S", 0.5443, 0.2454, 0.1167], ["W", 0.0419, 0.9118, 0.0528], ["S", 0.7105, 0.5805, 0.9913], ["S", 0.7108, 0.5804, 0.1178], ["W", 0.0423, 0.4118, 0.0534], ["S", 0.7111, 0.0795, 0.9895], ["S", 0.7099, 0.0786, 0.1161], ["O", 0.9117, 0.2067, 0.7305], ["O", 0.4065, 0.2904, 0.3583], ["O", 0.0775, 0.0452, 0.3121], ["O", 0.8947, 0.3372, 0.824], ["Zr", 0.0613, 0.3744, 0.4484], ["La", 0.1197, 0.4956, 0.7], ["Zr", 0.9268, 0.5805, 0.4345], ["O", 0.5207, 0.7998, 0.5494], ["O", 0.48, 0.725, 0.8499], ["O", 0.312, 0.9621, 0.3165], ["O", 0.152, 0.2802, 0.4958], ["Zr", 0.4468, 0.981, 0.7382], ["La", 0.0921, 0.5974, 0.5609], ["O", 0.5144, 0.3911, 0.6847], ["O", 0.1146, 0.1232, 0.7557], ["O", 0.9386, 0.45, 0.4937], ["La", 0.0409, 0.2295, 0.8173], ["La", 0.6418, 0.3276, 0.3565], ["La", 0.6522, 0.622, 0.8269], ["O", 0.2998, 0.6688, 0.3159], ["O", 0.8013, 0.0522, 0.5481], ["O", 0.7657, 0.7744, 0.2257], ["O", 0.6735, 0.4314, 0.8756], ["O", 0.8387, 0.1187, 0.2556], ["O", 0.2591, 0.1646, 0.6479], ["Zr", 0.2984, 0.6855, 0.813], ["O", 0.1248, 0.6229, 0.8743], ["O", 0.8799, 0.4108, 0.6888], ["O", 0.4231, 0.1738, 0.5162], ["La", 0.8029, 0.6031, 0.2667], ["O", 0.9017, 0.6707, 0.3631], ["O", 0.6232, 0.5799, 0.3247], ["La", 0.7081, 0.72, 0.4016], ["O", 0.3485, 0.9481, 0.6658], ["O", 0.9027, 0.964, 0.6318], ["La", 0.2198, 0.3189, 0.5883], ["O", 0.2241, 0.3639, 0.2587], ["La", 0.6319, 0.0492, 0.4845], ["O", 0.6845, 0.8851, 0.3313], ["O", 0.6296, 0.1289, 0.3884], ["La", 0.4705, 0.1957, 0.8463], ["O", 0.8989, 0.7105, 0.839], ["O", 0.2319, 0.5668, 0.4885], ["O", 0.8161, 0.3879, 0.2931], ["O", 0.3688, 0.1154, 0.7557], ["O", 0.6224, 0.1471, 0.6929], ["O", 0.5631, 0.0586, 0.5785], ["La", 0.1104, 0.901, 0.7952], ["O", 0.4459, 0.4854, 0.5346], ["O", 0.6796, 0.6991, 0.7437], ["La", 0.4837, 0.2003, 0.6171], ["O", 0.5338, 0.087, 0.9043], ["Zr", 0.4367, 0.6455, 0.491], ["O", 0.3966, 0.7645, 0.7398], ["Zr", 0.3178, 0.262, 0.7203], ["O", 0.1368, 0.0237, 0.5506], ["La", 0.7073, 0.5466, 0.5447], ["O", 0.2083, 0.1098, 0.8615], ["O", 0.0485, 0.6554, 0.255], ["O", 0.0778, 0.6407, 0.7727], ["Zr", 0.9267, 0.5423, 0.8268], ["La", 0.0519, 0.4743, 0.3007], ["Zr", 0.4263, 0.8582, 0.6104], ["O", 0.7671, 0.7781, 0.5171], ["O", 0.2669, 0.4019, 0.6847], ["O", 0.258, 0.8465, 0.5652], ["La", 0.0987, 0.9073, 0.6314], ["La", 0.8515, 0.954, 0.7234], ["La", 0.1049, 0.8984, 0.3715], ["O", 0.9999, 0.4797, 0.3903], ["O", 0.3272, 0.8929, 0.8118], ["La", 0.7866, 0.5667, 0.6843], ["La", 0.3614, 0.3001, 0.4535], ["La", 0.4676, 0.8961, 0.3671], ["O", 0.5154, 0.8612, 0.2312], ["Zr", 0.7238, 0.8559, 0.587], ["Zr", 0.6995, 0.8982, 0.2519], ["O", 0.7552, 0.4507, 0.7743], ["O", 0.1951, 0.059, 0.4422], ["O", 0.6083, 0.1013, 0.7956], ["O", 0.9153, 0.9335, 0.4051], ["O", 0.5594, 0.3408, 0.2576], ["O", 0.71, 0.3725, 0.5976], ["O", 0.5669, 0.8228, 0.4409], ["O", 0.317, 0.0354, 0.2079], ["La", 0.6303, 0.9711, 0.8652], ["O", 0.2164, 0.4806, 0.7904], ["La", 0.2846, 0.8168, 0.2434], ["O", 0.2924, 0.6487, 0.6291], ["La", 0.9271, 0.1097, 0.3525], ["O", 0.8358, 0.0037, 0.8233], ["O", 0.0488, 0.3741, 0.6063], ["La", 0.2986, 0.172, 0.2779], ["O", 0.7158, 0.5015, 0.4458], ["La", 0.3857, 0.5066, 0.3326], ["La", 0.8051, 0.2166, 0.6189], ["La", 0.9729, 0.0256, 0.4924], ["O", 0.4204, 0.4026, 0.7956], ["O", 0.6691, 0.6594, 0.6214], ["O", 0.0639, 0.7628, 0.468], ["O", 0.9462, 0.6656, 0.6059], ["O", 0.385, 0.9298, 0.4507], ["O", 0.9781, 0.8289, 0.7169], ["Zr", 0.2635, 0.9708, 0.4997], ["La", 0.4882, 0.6218, 0.6843], ["O", 0.6052, 0.8717, 0.6527], ["O", 0.4544, 0.5454, 0.4238], ["Zr", 0.773, 0.2711, 0.7516], ["O", 0.1423, 0.3451, 0.3776], ["O", 0.8968, 0.1776, 0.442], ["H", 0.7995, 0.1809, 0.2553], ["H", 0.38, 0.0894, 0.1792], ["H", 0.2363, 0.3851, 0.2205], ["H", 0.6039, 0.3002, 0.2364], ["H", 0.6796, 0.4363, 0.9144], ["H", 0.1385, 0.6068, 0.9114], ["H", 0.1836, 0.0801, 0.8986], ["H", 0.3528, 0.4363, 0.8015]]}, "definitions": "The barrier for holes is the channel's valence edge less the insulator's, and that for electrons is the insulator's conduction edge less the channel's. By our own rule, the glass's valence edge passes over one filled level for every 20 anions, which in oxides usually puts it 0.2 to 0.7 eV under the highest, and with nitrogen can put it further. Its conduction edge passes over up to as many empty levels that are spread over fewer than ten atoms.", "notes_on_the_results": {"caveats": ["Half or more of this design's stacks partly crystallised, so its mean barriers aren't those of a wholly amorphous insulator."]}, "run_times": ["r²SCAN and HSE06 on the channel in our DFT code, 2 runs (3 to 12 atoms): 22 to 28 s each on 16 vCPUs (AMD EPYC, Intel Xeon).", "melt, quench and vibrations of the glass with PET-MAD, 6 runs (98 atoms): 1,840 to 1,894 s each on 4 vCPUs (AMD EPYC).", "r²SCAN relaxation of the glass in our DFT code, 6 runs (98 atoms): 285 to 915 s each on 16 vCPUs (AMD EPYC, Intel Xeon).", "levels of the glass in our DFT code, once with HSE06 and twice with dielectric-dependent PBE0, 6 runs (98 atoms): 290 to 583 s each on 16 vCPUs (AMD EPYC).", "melt and quench of the film with PET-MAD, 16 runs (118 atoms): 759 to 1,712 s each on 4 vCPUs (AMD EPYC, Intel Xeon).", "relaxation of the sheet on the film with PET-MAD and D3, 16 runs (154 atoms): 319 to 630 s each on 4 vCPUs (AMD EPYC, Intel Xeon).", "r²SCAN+rVV10 relaxation of the stack in our DFT code, 16 runs (154 atoms): 95 to 404 s each on 16 vCPUs (AMD EPYC, Intel Xeon)."]}